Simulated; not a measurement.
{"formula": "Cr2Mn4Al3C3", "space_group": "C2/c", "property": "relaxed structure and formation energy", "method": {"name": "r²SCAN", "program": "dft", "known_error": "On magnetic metals in our tests, it missed measured formation enthalpies by 0.08 eV per atom and volumes by 2% on average. Its competing phases and elements may have used any of our builds. Put on one zero, their energies agreed within 0.13 meV per atom in nine of ten, but about one magnetic run in fifty ended in another state."}, "notes": ["A learned potential took the relaxation's first steps, and DFT finished it. No distortion of lower symmetry was looked for, except any that an order of spins or orbitals brings, so the crystal may be unstable against one.", "The hull is built from a list of measured and predicted phases of these elements, in the same method. Most of those were relaxed by a learned potential and then loosely by DFT, which in a few left the potential's cell as it was.", "In our tests the cohesive energies of 22 transition metals missed by 0.4 eV per atom on average, and a compound carries its elements' errors in proportion.", "The states at the Fermi level are averaged over about 0.1 eV.", "A label such as Mn1 counts that element's sites, in the structure's order.", "Our list of phases has no other structure of this formula, so none was compared.", "r²SCAN puts the magnetic metals Cr, Fe and Co too low in energy beside many of their compounds, so one that has been made can seem unstable, most of all where that element is among its competing phases. In our tests, the formation energies of CoSb, Co₂P, Zr₂Co, HfCo₂, FeGe, FeSi and Cr₃Si lay about 0.1 to 0.2 eV per atom above measured ones, but those of Pt's alloys with Cr or Fe (CrPt₃, FePt, FePt₃ and Fe₃Pt) lay about as far below.", "r²SCAN can give a metal moments that are too large, or that the real one lacks, and can choose the wrong order."], "structure": {"cell": {"a": 8.719, "b": 5.033, "c": 13.171, "beta": 102.83}, "sites": [["Cr", "8f", 0.0567, 0.0843, 0.9174], ["Mn", "8f", 0.1118, 0.4191, 0.0853], ["Mn", "8f", 0.2203, 0.4149, 0.4146], ["Al", "4e", 0, 0.5807, 0.25], ["Al", "8f", 0.1682, 0.0847, 0.2502], ["C", "4c", 0.25, 0.25, 0], ["C", "8f", 0.0825, 0.2476, 0.5]], "relaxed_in": "r²SCAN", "before_relaxation": {"source": "a calculated one from the Open Quantum Materials Database", "space_group": "C2/c", "cell": {"a": 8.586, "b": 4.952, "c": 12.883, "beta": 102.9}, "sites": [["Cr", "8f", 0.0568, 0.0842, 0.9179], ["Mn", "8f", 0.1121, 0.4176, 0.0868], ["Mn", "8f", 0.2206, 0.4155, 0.4132], ["Al", "4e", 0, 0.5861, 0.25], ["Al", "8f", 0.1652, 0.082, 0.25], ["C", "4c", 0.25, 0.25, 0], ["C", "8f", 0.0836, 0.2509, 0.5]]}}, "values": {"formation_energy_eV_per_atom": -0.166, "energy_above_hull_meV_per_atom": 13, "cohesive_energy_eV_per_atom": 4.63, "band_gap_eV": 0.0, "states_at_fermi_level_per_eV_per_atom": 0.36, "unenhanced_sommerfeld_coefficient_mJ_per_K2_per_mol_of_atoms": 0.84, "density_g_per_cm3": 5.19, "volume_Å3_per_atom": 11.74, "magnetic_order": "antiferromagnetic", "kind_of_order_is_decided_in_this_method": true, "net_moment_μB_per_formula_unit": 0.0, "dimensions_of_bonding": 3, "is_polar": false, "nearest_neighbours_Å": {"Cr–C": 1.98, "Mn–C": 2.0, "Mn–Al": 2.69}, "neighbours": {"Cr": "3 C at 1.98 Å, 1 Cr at 2.72 Å, 3 Al (2 at 2.73 and 1 at 2.74 Å) and 8 Mn at 2.74 to 2.92 Å", "Mn1 and Mn2": "3 C at 2.00 to 2.01 Å, 3 Al at 2.69 to 2.71 Å, 4 Cr at 2.74 to 2.92 Å and 5 Mn at 2.75 to 2.93 Å", "Al1 and Al2": "4 Mn at 2.69 to 2.71 Å, 2 Cr at 2.73 to 2.74 Å and 6 Al at 2.89 to 2.93 Å [anticuboctahedron]", "C1": "2 Cr at 1.98 Å and 4 Mn at 2.01 Å [CCr₂Mn₄ octahedron, angles 87 to 93°]", "C2": "2 Cr at 1.98 Å and 4 Mn (2 at 2.00 and 2 at 2.01 Å) [CCr₂Mn₄ octahedron, angles 87 to 94°]"}, "lowest_mixture_of_other_formulas": [{"formula": "Mn2AlC", "space_group": "P6_3/mmc", "share_of_atoms": 0.5, "formation_energy_eV_per_atom": -0.203, "structure_is_by_analogy": true}, {"formula": "Cr4Al", "space_group": "I4/m", "share_of_atoms": 0.208, "formation_energy_eV_per_atom": -0.113, "structure_is_from": "Alexandria"}, {"formula": "MnAl", "space_group": "P4/mmm", "share_of_atoms": 0.167, "formation_energy_eV_per_atom": -0.324, "structure_is_from": "the Materials Project"}, {"formula": "C", "share_of_atoms": 0.125}], "energy_above_that_mixture_meV_per_atom": 13}, "notes_on_the_results": {"notes": ["Through its 3 C, Cr shares edges with 1 Cr and 2 Mn, and corners with 1 Cr (Cr–C–Cr 180°) and 8 Mn. Through its 3 C, each Mn shares edges with 1 Cr and 2 Mn, and corners with 4 Cr and 5 Mn (Mn–C–Mn 92 to 180°). That count leaves out Al.", "The formation energy is relative to antiferromagnetic bcc Cr, antiferromagnetic δ-Mn (lower in r²SCAN than its usual form), fcc Al and graphite."]}, "run_times": {"relaxation_and_ground_state": ["The learned potential PET-OMat, first guess at the structure, which DFT may not use (24 atoms): 11 s on 4 vCPUs (AMD EPYC).", "r²SCAN single point (24 atoms, 36 k-points, spin-polarised): 29 s on 4 vCPUs (Intel Xeon).", "r²SCAN single point, 79 runs: from 13 s (24 atoms, 192 k-points, light settings) to 4.3 min (24 atoms, 192 k-points, spin-polarised, light settings) on 16 vCPUs, summing to 77 min.", "r²SCAN relaxation, 9 runs: from 24 s (24 atoms, 160 k-points, 8 steps) to 2.6 min (24 atoms, 160 k-points, spin-polarised, 10 steps) on 16 vCPUs (AMD EPYC), summing to 13 min.", "r²SCAN single point, with its SCF unconverged (24 atoms, 192 k-points, spin-polarised, light settings): 12 min on 16 vCPUs (Intel Xeon).", "r²SCAN single point (24 atoms, 192 k-points, spin-polarised, light settings): 5.8 min on 32 vCPUs (AMD EPYC).", "r²SCAN single point with band energies (24 atoms, 300 k-points, bands at 479 k-points, spin-polarised): 2.3 min on 16 vCPUs (Intel Xeon).", "Together these used 31 vCPU-hours."]}}